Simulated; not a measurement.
{"formula": "SrMg2Sb2", "space_group": "P-3m1", "property": "lattice thermal conductivity", "of": {"temperature_K": 600}, "method": {"name": "the phonons' Boltzmann equation with three-phonon, four-phonon and isotope scattering, and wave-like tunnelling between branches, on forces from r²SCAN+rVV10", "program": "The DFT code, phono3py 4.13 and FourPhonon 1.3, with our own scripts for the force constants", "known_error": "In our test of r²SCAN near 300 K on 44 crystals that are bonded in three dimensions, it lay typically 13% above single crystals' measured values and 50% above polycrystals', and one in ten was off by a factor of 2."}, "notes": ["The conductivity is a mean over directions, for the perfect lattice as it is at 0 K, whether or not that survives to this temperature.", "The force constants were fitted to the forces in 114 randomly displaced supercells, with Born charges found by perturbation theory with r²SCAN.", "The strongest bonds set the cubic forces' share, which says little of a loosely held atom.", "The carriers' medians are weighted by the heat that each mode carries, and that of the free path needn't be the product of the other two. These medians follow whichever modes still carry the heat, so more scattering can raise them.", "Branches are counted from the lowest at each wavevector.", "The phonons' mesh has 2,601 wavevectors, and a listed mode's share of the heat is that of all its equivalent wavevectors together. The modes nearest Γ also stand for the longer waves that the mesh misses, so their shares, and those of the lowest frequencies, depend on the mesh. The four-phonon rates are sampled at random, so the lifetime and share of a mode that is scattered mostly that way can be far off.", "Tunnelling between branches is in the conductivity, and is left out of the shares of the heat and of the medians.", "The grains' walls are taken to scatter every phonon. The values by axis within one grain have the bulk crystal's tunnelling.", "Wavevectors q are in the reciprocal axes of the conventional cell.", "The values leave out spin–orbit coupling.", "The remaining notes are on the crystal's structure and ground state.", "The gap in r²SCAN+rVV10 is typically 20 to 30% too narrow, by our tests.", "With spin–orbit coupling a gap in r²SCAN+rVV10 is usually too narrow, so it needn't be nearer the real one than the gap without."], "structure": {"cell": {"a": 4.708, "c": 7.821}, "sites": [["Sr", "1a", 0, 0, 0], ["Mg", "2d", "1/3", "2/3", 0.3723], ["Sb", "2d", "1/3", "2/3", 0.7429]], "relaxed_in": "r²SCAN+rVV10", "starting_structure": "a measured one from the Crystallography Open Database"}, "values": {"conductivity_W_per_m_K": 3.7, "conductivity_by_axis_W_per_m_K": {"a": 3.7, "b": 3.7, "c": 3.6}, "isotopically_pure_conductivity_W_per_m_K": 3.7, "conductivity_in_100_nm_grains_W_per_m_K": 2.8, "conductivity_by_axis_within_one_100_nm_grain_W_per_m_K": {"a": 2.9, "b": 2.9, "c": 2.7}, "frequency_below_which_heat_is_carried_in_100_nm_grains_cm-1": {"50%": 65, "90%": 99}, "percent_of_heat_by_the_lowest_three_branches_in_100_nm_grains": 73, "lattice_thermal_diffusivity_mm2_per_s": 2.7, "isochoric_heat_capacity_MJ_per_m3_K": 1.36, "heat_carriers": {"median_free_path_nm": 21, "median_speed_km_per_s": 2.1, "median_lifetime_ps": 9.9, "percent_of_heat_capacity_that_carries_half_the_heat": 3.8}, "frequency_below_which_heat_is_carried_cm-1": {"50%": 60, "90%": 95}, "percent_of_heat_by_frequency_cm-1": {"0 to 20": 9, "20 to 40": 16, "40 to 60": 26, "60 to 80": 28, "80 to 100": 14, "100 to 120": 4, "over 120": 3}, "percent_of_heat_by_branch": {"1": 28, "2": 26, "3": 24, "4": 8, "5": 8, "6": 2, "7 to 15": 4}, "modes_that_carry_the_most_heat": [{"branch": 3, "at": "q = (1/17, 0, 0)", "equivalent_wavevectors": 6, "frequency_cm-1": 21, "speed_km_per_s": 4.4, "lifetime_ps": 36, "percent_of_heat": 2.2}, {"branch": 2, "at": "q = (1/17, 0, 1/9)", "equivalent_wavevectors": 6, "frequency_cm-1": 17, "speed_km_per_s": 2.5, "lifetime_ps": 120, "percent_of_heat": 2.1}, {"branch": 1, "at": "q = (0, 1/17, 1/9)", "equivalent_wavevectors": 6, "frequency_cm-1": 18, "speed_km_per_s": 2.6, "lifetime_ps": 72, "percent_of_heat": 1.3}, {"branch": 3, "at": "q = (0, 0, 1/9)", "equivalent_wavevectors": 2, "frequency_cm-1": 19, "speed_km_per_s": 4.1, "lifetime_ps": 68, "percent_of_heat": 1.3}, {"branch": 1, "at": "q = (1/17, 0, 1/9)", "equivalent_wavevectors": 6, "frequency_cm-1": 16, "speed_km_per_s": 2.3, "lifetime_ps": 81, "percent_of_heat": 1.2}, {"branch": 3, "at": "q = (2/17, 1/17, 0)", "equivalent_wavevectors": 12, "frequency_cm-1": 54, "speed_km_per_s": 3.9, "lifetime_ps": 18, "percent_of_heat": 1.1}, {"branch": 1, "at": "q = (1/17, 0, 0)", "equivalent_wavevectors": 6, "frequency_cm-1": 12, "speed_km_per_s": 2.6, "lifetime_ps": 47, "percent_of_heat": 1.0}, {"branch": 3, "at": "q = (1/17, 2/17, 1/9)", "equivalent_wavevectors": 12, "frequency_cm-1": 56, "speed_km_per_s": 3.8, "lifetime_ps": 16, "percent_of_heat": 0.9}], "heat_capacity_weighted_anharmonic_linewidth_percent_of_frequency": 2.2, "cubic_forces_at_classical_thermal_displacements_percent_of_harmonic": 28, "four_phonon_percent_of_heat_carrying_phonons_scattering": 19, "tunnelling_percent_of_conductivity": 3}, "ground_state": {"method": "r²SCAN+rVV10", "program": "dft", "energy_above_hull_meV_per_atom": 0, "magnetic_order": "none"}, "notes_on_the_results": {"notes": ["The conductivity would be 27% higher without four-phonon scattering, and unchanged in the relaxation-time approximation.", "Our own correction for the longest sound waves, which phono3py's mesh samples poorly, gives 5% of the conductivity.", "Tunnelling isn't calculated again for the mean values without four-phonon scattering, with one isotope of each element and in grains, but is held at 0.11 W/(m K).", "By the fitted force constants, the lowest optical mode at Γ is 78 cm⁻¹, moving the atoms mostly perpendicular to c, with 89% of its kinetic energy on Sb and 11% on Mg; and the lowest mode of the waves that double the cell, at A, is 50 cm⁻¹, moving the atoms mostly perpendicular to c, with 58% of its kinetic energy on Sb and 35% on Sr.", "A separate calculation of its harmonic spectrum, by frozen waves, found no imaginary mode at its own wavevectors."]}, "run_times": {"this_property": ["Drawing of randomly displaced supercells: 1 s on 4 vCPUs (AMD EPYC).", "r²SCAN+rVV10 single point, 64 runs: from 7 s (30 atoms, 2×2×2 k-mesh) to 25 s (30 atoms, 18 k-points) on 16 vCPUs, summing to 12 min.", "r²SCAN+rVV10 single point, 54 runs: from 12 s (20 atoms, 2×2×2 k-mesh) to 30 s (25 atoms, 8 k-points) on 4 vCPUs, summing to 15 min.", "r²SCAN DFPT permittivity and Born charges with their ground state (5 atoms, 144 k-points, further k-points of its own for the field's response): 35 s on 4 vCPUs (AMD EPYC 9R45).", "phono3py and FourPhonon, phonon Boltzmann transport with three-phonon scattering and randomly sampled four-phonon processes, after a fit of force constants to given forces (5 atoms, 2,601 three-phonon q-points): 4.7 min on 16 vCPUs (AMD EPYC).", "Together these used 5.6 vCPU-hours."]}}